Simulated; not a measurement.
{"formula": "LaYAu2Si2", "space_group": "P-3m1", "property": "plasma frequency and Fermi velocity", "method": {"name": "r²SCAN", "program": "The DFT code and BoltzTraP2 26.3.1", "known_error": "In our tests on 28 metals, its plasma frequencies missed the measured ones by 13% in the median and were mostly too high, most of all in the magnets Fe and FeSn, at 1.7 and 2.6 times the measured."}, "notes": ["BoltzTraP2 interpolated the bands from 192 irreducible k-points. The sums over the Fermi surface are at 300 K, without spin–orbit coupling. The plasma frequency is Drude's, unscreened. All electrons are taken to have one mean free path λ, which isn't calculated. Correlations that make electrons heavier are left out."], "values": {"plasma_frequency_eV": 2.84, "rms_fermi_velocity_1e5_m_per_s": 4.42, "resistivity_times_mean_free_path_1e-16_ohm_m2": 30.4, "lowest_plasma_frequency_eV": 1.69, "highest_plasma_frequency_eV": 3.27, "resistivity_times_mean_free_path_along_best_axis_1e-16_ohm_m2": 24.4, "resistivity_times_mean_free_path_along_worst_axis_1e-16_ohm_m2": 59.3}, "structure": {"cell": {"a": 4.317, "c": 8.164}, "sites": [["La", "1a", 0, 0, 0], ["Y", "1b", 0, 0, 0.5], ["Au", "2d", "1/3", "2/3", 0.2717], ["Si", "2d", "1/3", "2/3", 0.7428]], "relaxed_in": "r²SCAN", "starting_structure": "a calculated one from the Open Quantum Materials Database"}, "ground_state": {"method": "r²SCAN", "program": "dft", "energy_above_hull_meV_per_atom": 0, "magnetic_order": "none"}, "notes_on_the_results": {"notes": ["The plasma frequency is 3.27 eV in the ab plane and 1.69 along c, with a root mean square of 2.84. On their own k-mesh, these sums have 0.35 states per eV and atom at the Fermi level.", "The resistivity times λ is 24.4 × 10⁻¹⁶ Ω m² in the ab plane and 59.3 along c, with a harmonic mean of 30.4."]}, "run_times": {"this_property": ["r²SCAN single point with band energies, 2 runs (6 atoms, 405 k-points): 14 s (bands at 84 k-points) and 20 s (bands at 192 k-points) on 4 vCPUs (AMD EPYC).", "r²SCAN single point with band energies (6 atoms, 405 k-points, bands at 320 k-points): 11 s on 16 vCPUs (AMD EPYC).", "BoltzTraP2, band interpolation and Boltzmann transport, 2 runs (6 atoms, 7 bands): 5 s (84 irreducible k-points) and 5 s (192 irreducible k-points) on 4 vCPUs (AMD EPYC).", "Together these used 5.9 vCPU-minutes."]}}